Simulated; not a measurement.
{"formula": "Mn3Fe", "space_group": "I4/mmm", "property": "magnetic ground state among collinear orders", "method": {"name": "r²SCAN", "program": "dft", "known_error": "On metals of V to Ni other than oxides and halides in our tests, it told rightly whether a magnet has a net moment or is an antiferromagnet in 82 of 96, made strong magnets' net moments 14% too large on average, and gave moments to 13 of 22 that have no magnetic order. Its competing phases and elements may have used one too. Put on one zero, their energies agreed within 0.13 meV per atom in nine of ten, but about one magnetic run in fifty ended in another state."}, "notes": ["The moments are spins alone, and a site's is that within a sphere whose radius is about 0.4 of its atom's shortest bond.", "A label such as Mn1 counts that element's sites, in the structure's order.", "Moments that are too large can reverse the polarisation's sign, as they do in iron.", "r²SCAN puts the magnetic metals Cr, Fe and Co too low in energy beside many of their compounds, so one that has been made can seem unstable, most of all where that element is among its competing phases.", "In our tests r²SCAN made most magnetic metals' net moments too large, a few by over half. A weak moment can be several times too large, and even a large one may not be real.", "r²SCAN's large moments on Mn made several metals' volumes over 5% too large in our tests."], "caution": "Some of these results are doubtful; see the notes after them.", "structure": {"cell": {"a": 3.84, "c": 14.484}, "sites": [["Mn", "4c", 0, 0.5, 0], ["Mn", "4d", 0, 0.5, 0.25], ["Mn", "4e", 0, 0, 0.1264], ["Fe", "4e", 0, 0, 0.378]], "relaxed_in": "r²SCAN", "starting_structure": "a calculated one from the Alexandria database"}, "values": {"magnetic_order": "ferrimagnetic", "kind_of_order_is_decided_in_this_method": false, "net_moment_μB_per_formula_unit": 5.49, "magnetisation_T": 1.2, "site_moments_μB": {"Mn1": 3.37, "Mn2": 3.45, "Mn3": -3.74, "Fe": 2.55}, "spin_polarisation_at_fermi_level_percent": -46, "list_of_orders": [{"order": "the ground state's order (spins opposed in none of the Fe–Mn1 pairs at 2.61 Å, all of the Mn2–Mn3 pairs at 2.63 Å and all of the Mn1–Mn3 pairs at 2.65 Å)", "energy_meV_per_magnetic_atom": 0}, {"order": "spins opposed in half of the Fe–Mn1 pairs at 2.61 Å, half of the Mn2–Mn3 pairs at 2.63 Å and half of the Mn1–Mn3 pairs at 2.65 Å", "energy_meV_per_magnetic_atom": 30}, {"order": "spins opposed in half of the Fe–Mn1 pairs at 2.61 Å, half of the Mn2–Mn3 pairs at 2.63 Å and all of the Mn1–Mn3 pairs at 2.65 Å", "energy_meV_per_magnetic_atom": 40}, {"order": "spins opposed in all of the Fe–Mn1 pairs at 2.61 Å, half of the Mn2–Mn3 pairs at 2.63 Å and all of the Mn1–Mn3 pairs at 2.65 Å", "energy_meV_per_magnetic_atom": 51}, {"order": "Fe opposed to Mn (spins opposed in all of the Fe–Mn1 pairs at 2.61 Å, none of the Mn2–Mn3 pairs at 2.63 Å and none of the Mn1–Mn3 pairs at 2.65 Å)", "energy_meV_per_magnetic_atom": 310}]}, "ground_state": {"method": "r²SCAN", "program": "dft", "energy_above_hull_meV_per_atom": 57}, "notes_on_the_results": {"notes": ["By their coarse meshes of k-points, the list's energies can be several meV off.", "The polarisation is averaged over about 0.1 eV, and is negative since it favours the minority spin.", "Another structure of this formula, one built by analogy with a form of FeNi₃, in space group P4/mmm, lies 8 meV per atom below the crystal.", "The magnetic order is undecided, since the lowest states are too close to rank with confidence. One of them has a net moment of 0.9 μB per formula unit, and the values are for another. Spins are parallel out to 2.61 Å, and opposed in all of the Mn2–Mn3 pairs at 2.63 Å and in all of the Mn1–Mn3 pairs at 2.65 Å.", "This is the lowest state found from 64 collinear starts. The list's distances and energies, per Mn or Fe atom, are from rougher runs with fewer k-points, on the structure relaxed from parallel spins. Some spins of a parallel start turned over by themselves, so there is no relaxed parallel state to compare with. The list leaves out further states, from +40 up."]}}